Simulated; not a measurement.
{"formula": "TaMoIr2", "space_group": "P4/mmm", "property": "orbital make-up of the electronic states", "method": {"name": "r²SCAN, with Löwdin's projections of the states", "program": "our DFT code", "known_error": "In our tests on 61 crystals, our DFT code and VASP agreed within 0.05 eV on a centre and 1 point on a share nine times in ten, but another choice of orbitals often changes a share by 10 to 60% of itself, and typically moves a centre by 0.1 eV, or by 0.3 for an early metal's d and 0.7 for a metal's p."}, "notes": ["Our DFT code projects the states on free atoms' orbitals, made orthogonal by Löwdin's method, and our own script averages over energy, so counts and shares are approximate.", "A shell's centre is the mean energy of the middle 80% of its filled states, over all its element's atoms, and its marks are the means around their 10% and 90% points. Its count includes its share of the bonds, so a formally empty shell has one too.", "Energies are from the Fermi level, and states are counted down to −12 eV, or −17 for Ta 5d and Mo 4d. A shell may have gaps between its marks, so its centre is a mean and needn't be a level. Weight in a distant band can pull a mark far out, and the centre too.", "Densities of states are of both spins, and are converged to about 5%, except beside narrow peaks and in dips. Those at the Fermi level are averaged over about 0.1 eV, so beside a steep edge they take in its tail.", "The rest of the states lies in shells that aren't named, such as most elements' outer s, or in no orbital, as between the atoms. Most metals' empty p shells aren't projected on, so their neighbours' counts and shares take in part of that weight.", "These states are calculated without spin–orbit coupling, which would split Ir 5d and Ta 5d."], "values": {"filled_shells": {"Ta 5d": {"electrons_per_atom": 3.9, "centre_eV": -2.95, "lower_mark_eV": -5.7, "upper_mark_eV": -0.5}, "Mo 4d": {"electrons_per_atom": 5.2, "centre_eV": -2.7, "lower_mark_eV": -5.6, "upper_mark_eV": -0.4}, "Ir 5d": {"electrons_per_atom": 7.9, "centre_eV": -3.33, "lower_mark_eV": -5.5, "upper_mark_eV": -1.0}}, "states_at_the_fermi_level_per_eV_per_atom": 0.72, "mean_states_per_eV_per_atom_in_ranges_from_the_fermi_level": {"−1.5 to 0 eV": 1.05, "−0.3 to 0 eV": 0.89, "0 to 0.3 eV": 0.58, "0 to 1.5 eV": 0.55}, "shares_at_the_fermi_level_percent": {"Mo 4d": 38, "Ir 5d": 31, "Ta 5d": 19, "the rest": 12}, "states_at_the_fermi_level_per_eV_per_atom_of_its_element": {"Ta 5d": 0.54, "Mo 4d": 1.1, "Ir 5d": 0.44}}, "structure": {"cell": {"a": 3.962, "c": 3.89}, "sites": [["Ta", "1a", 0, 0, 0], ["Mo", "1c", 0.5, 0.5, 0], ["Ir", "2e", 0, 0.5, 0.5]], "relaxed_in": "r²SCAN", "starting_structure": "a calculated one from the Alexandria database"}, "ground_state": {"method": "r²SCAN", "program": "our DFT code", "energy_above_hull_meV_per_atom": 44, "magnetic_order": "none"}, "notes_on_the_results": {"notes": ["Within 1.5 eV of the Fermi level the density of states, per eV and atom and averaged over about 0.1 eV, is highest (1.28) at −1.25 eV. Within 1.5 eV of the Fermi level it is lowest (0.43) at +0.45 eV."]}, "run_times": {"this_property": ["Our DFT code, r²SCAN single point with density of states (4 atoms, 9×9×9 k-mesh, 17×17×17 k-mesh for the density of states): 22 s on 4 vCPUs (AMD EPYC)."]}}